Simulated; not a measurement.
{"formula": "AmOS", "space_group": "Cmce", "property": "Bader charges", "method": {"name": "r²SCAN, with Bader's analysis of the density", "program": "our DFT code", "known_error": "In our tests on over 100 crystals, our DFT code's and VASP's mean charges of an element differed by 0.01 e in the median, and by about 0.3 e at most, in perchlorates, where our DFT code's match a calculation with all the electrons."}, "notes": ["A Bader charge is not an oxidation state: in a salt it's usually smaller, and in an alloy it also counts how the atoms share the space.", "Our own script averages the atoms' charges, and gives any maximum of the density on a bond between two like atoms of a non-metal or metalloid to those atoms.", "The values leave out spin–orbit coupling.", "The remaining notes are on the crystal's structure and ground state.", "Nearly all the compounds of Am from which the hull is built are copies of like elements' compounds, so a missing competing phase is likelier than usual.", "A partly filled 5f shell has several states in r²SCAN, and a calculation can end in one that is up to 0.1 eV per atom above the lowest, with another gap and another ranking of the magnetic orders. In our tests against measurement, r²SCAN bound trivalent americium too weakly, by about 0.8 eV for each Am atom, and tetravalent by 0.4. So it can make americium divalent where it really isn't.", "The ground state's moments on americium are the spins alone, without the orbital moments that spin–orbit coupling brings. In trivalent americium, the usual kind, the orbital moment cancels the spin, so americium may really have no moment.", "r²SCAN puts the filled 5f levels of americium too high and the empty ones too low, so the real gap may be much wider than r²SCAN's.", "The ground state's two gaps alone don't show whether spin–orbit coupling has inverted the bands.", "With spin–orbit coupling a gap in r²SCAN is usually too narrow, unless the bands are inverted, so it needn't be nearer the real one than the gap without.", "r²SCAN can choose the wrong magnetic order, or give one to a crystal that really has none."], "structure": {"cell": {"a": 12.866, "b": 5.753, "c": 5.754}, "sites": [["Am", "8d", 0.159, 0, 0], ["O", "8e", 0.25, 0.2491, 0.25], ["S", "8f", 0, 0.1287, 0.6288]], "relaxed_in": "r²SCAN", "starting_structure": "a guess, made by putting other elements into another crystal's structure, with its cell estimated from like compounds, by learned potentials and a fit to DFT's volumes"}, "values": {"mean_charges_e": {"Am": 1.98, "O": -1.32, "S": -0.66}, "mean_basin_volumes_Å3": {"Am": 18.2, "O": 13.3, "S": 21.8}}, "ground_state": {"method": "r²SCAN", "program": "our DFT code", "energy_above_hull_meV_per_atom": 6, "magnetic_order": "antiferromagnetic"}, "run_times": {"this_property": ["Our DFT code, r²SCAN single point with Bader charges (12 atoms, 200 k-points, spin-polarised): 51 s on 16 vCPUs (Intel Xeon)."]}}